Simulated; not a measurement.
{"formula": "CoBe", "space_group": "Pm-3m", "property": "Bader charges", "method": {"name": "r²SCAN, with Bader's analysis of the density", "program": "our DFT code", "known_error": "In our tests on over 100 crystals, our DFT code's and VASP's mean charges of an element differed by 0.01 e in the median, and by about 0.3 e at most, in perchlorates, where our DFT code's match a calculation with all the electrons."}, "notes": ["A Bader charge is not an oxidation state: in a salt it's usually smaller, and in an alloy it also counts how the atoms share the space.", "Our own script averages the atoms' charges, and gives any maximum of the density on a bond between two like atoms of a non-metal or metalloid to those atoms.", "Electrons between the atoms, as in an electride, count as an atom's unless the density has a maximum there.", "The remaining notes are on the crystal's structure and ground state.", "r²SCAN puts the magnetic metals Cr, Fe and Co too low in energy beside many of their compounds, so one that has been made can seem unstable, most of all where that element is among its competing phases.", "r²SCAN can give a metal moments that are too large, or that the real one lacks, and can choose the wrong order."], "caution": "The crystal's structure or ground state is in some doubt; see the notes after the results.", "values": {"mean_charges_e": {"Co": -1.56, "Be": 1.56}, "mean_basin_volumes_Å3": {"Co": 15.2, "Be": 1.9}}, "structure": {"cell": {"a": 2.573}, "sites": [["Co", "1a", 0, 0, 0], ["Be", "1b", 0.5, 0.5, 0.5]], "relaxed_in": "r²SCAN", "starting_structure": "a measured one from the Crystallography Open Database"}, "ground_state": {"method": "r²SCAN", "program": "our DFT code", "energy_above_hull_meV_per_atom": 4, "magnetic_order": "ferromagnetic", "kind_of_order_is_decided_in_this_method": false}, "notes_on_the_results": {"notes": ["The remaining notes are on the crystal's structure and ground state.", "The magnetic order is undecided, since the lowest states are too close to rank with confidence."]}, "run_times": {"this_property": ["Our DFT code, r²SCAN single point with Bader charges (2 atoms, 16,384 k-points, spin-polarised): 15 s on 4 vCPUs (AMD EPYC)."]}}